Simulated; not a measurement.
{"formula": "Nd2AlGe6", "space_group": "C2/m", "property": "surface energy and work function", "of": {"face": "(1 1 0)", "termination": "2 Ge, with Ge at 0.77 Å beneath it as cut"}, "method": {"name": "r²SCAN on a slab", "program": "our DFT code", "known_error": "In our r²SCAN tests, work functions were 0.2 eV too low on average and up to 0.7 (37 faces of 16 crystals), and five elements' mean surface energies within 21% of measurement; compounds' are untested."}, "notes": ["The surface stress is rough: in our test on one face of a metal, it went from 0.8 to 1.9 N/m with the mesh and the thickness.", "The cut parts a slightly buckled plane of atoms, and a face that ends in the whole plane can have very different values.", "The cut breaks 15.6 Nd–Ge (3.13 to 3.39 Å), 6.2 Al–Ge (2.57 to 2.65 Å), 4.7 Ge–Ge (2.48 to 2.58 Å) and 3.1 Nd–Al (3.38 Å) bonds per nm², for the two new faces together.", "The slab is bare and stoichiometric. A learned potential (PET-OMat) chose its cut and starting positions, from which r²SCAN relaxed it. A reconstruction may have been missed, and no other thickness was tried.", "The remaining notes are on the crystal's structure and ground state.", "Nd is calculated as trivalent, with its 4f electrons held in the core, so their moment and levels are left out. Its PAW file is pslibrary's, regenerated with an added f projector that was set by agreement with VASP."], "caution": "Some of these results are doubtful; see the notes after them.", "values": {"surface_energy_J_per_m2": 0.95, "work_function_eV": 4.12, "tensile_surface_stress_averaged_over_directions_N_per_m": 1.4, "outer_atoms_move_out_from_slab_middle_A": {"Ge": -0.14}}, "structure": {"cell": {"a": 8.342, "b": 8.725, "c": 10.712, "beta": 101.71}, "sites": [["Nd", "8j", 0.0873, 0.2474, 0.3365], ["Al", "4i", 0.1988, 0, 0.8044], ["Ge", "4i", 0.0706, 0, 0.1137], ["Ge", "4i", 0.1457, 0, 0.5627], ["Ge", "4i", 0.3631, 0, 0.418], ["Ge", "4i", 0.4898, 0, 0.1143], ["Ge", "8j", 0.2191, 0.288, 0.8859]], "relaxed_in": "r²SCAN", "starting_structure": "a calculated one from the Materials Project", "slab": {"atoms": 36, "thickness_A": 11.9, "surface_cell": {"a": 6.04, "b": 10.71, "gamma": 98.1}}}, "ground_state": {"method": "r²SCAN", "program": "our DFT code", "energy_above_hull_meV_per_atom": 21, "magnetic_order_without_4f_moments": "none"}, "notes_on_the_results": {"notes": ["Relaxing forms new Ge–Ge bonds of 2.58 Å in place of severed ones.", "It moves Ge atoms by up to 1.5 Å, so the values are of a face that has rearranged, and may no longer end as it was cut.", "Another cut of this face gives 0.87 J/m², as the mean of its two sides.", "Another cut of this face gives 0.93 J/m², as the mean of its two sides."]}, "run_times": {"this_property": ["The learned potential PET-OMat, first guess at the structure, which DFT may not use (18 atoms): 13 s on 4 vCPUs (AMD EPYC).", "The learned potential PET-OMat, screening and relaxations of candidate slabs, 3 runs (at most 112 atoms): from 88 s (1 face) to 5.8 min (14 faces) on 16 vCPUs, summing to 9.9 min.", "Our DFT code, r²SCAN relaxation in a fixed cell, 6 runs (cell with vacuum): from 25 s (18 atoms, 36 k-points, 6 steps) to 3.3 min (72 atoms, 12 k-points, 8 steps) on 16 vCPUs (AMD EPYC), summing to 9.3 min.", "Our DFT code, r²SCAN single point, 10 runs: from 13 s (18 atoms, 81 k-points, cell with vacuum) to 4.8 min (72 atoms, 27 k-points, cell with vacuum) on 16 vCPUs, summing to 22 min.", "Together these used 11 vCPU-hours.", "These runs were for 6 cuts of its faces together."]}}